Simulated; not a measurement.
{"formula": "Ni3Rh3Ga", "space_group": "R-3", "property": "magnetic ground state among collinear orders", "method": {"name": "r²SCAN", "program": "dft", "known_error": "On metals of V to Ni other than oxides and halides in our tests, it told rightly whether a magnet has a net moment or is an antiferromagnet in 82 of 96, made strong magnets' net moments 14% too large on average, and gave moments to 13 of 22 that have no magnetic order. Its competing phases and elements may have used any of our builds. Put on one zero, their energies agreed within 0.13 meV per atom in nine of ten, but about one magnetic run in fifty ended in another state."}, "notes": ["The moments are spins alone, and a site's is that within a sphere whose radius is about 0.4 of its atom's shortest bond.", "Moments that are too large can reverse the polarisation's sign, as they do in iron.", "In our tests r²SCAN made most magnetic metals' net moments too large, a few by over half. A weak moment can be several times too large, and even a large one may not be real."], "caution": "Some of these results are doubtful; see the notes after them.", "structure": {"cell": {"a": 6.871, "c": 12.868}, "sites": [["Ni", "18f", 0.0418, 0.2285, 0.4194], ["Rh", "18f", 0.0466, 0.2483, 0.918], ["Ga", "6c", 0, 0, 0.2516]], "relaxed_in": "r²SCAN", "starting_structure": "a calculated one from the Alexandria database"}, "values": {"magnetic_order": "ferromagnetic", "kind_of_order_is_decided_in_this_method": true, "net_moment_μB_per_formula_unit": 3.7, "magnetisation_T": 0.49, "site_moments_μB": {"Ni": 0.82, "Rh": 0.5}, "spin_polarisation_at_fermi_level_percent": -54, "list_of_orders": [{"order": "parallel spins", "energy_meV_per_magnetic_atom": 0}, {"order": "spins opposed in none of the Ni–Ni pairs at 2.51 Å, none at 2.53 Å and all at 2.73 Å (0.1 μB on Rh)", "energy_meV_per_magnetic_atom": 25}, {"order": "spins opposed in 2/3 of the Ni–Ni pairs at 2.51 Å, 1/3 at 2.53 Å and 2/3 at 2.73 Å (0.4 to 0.7 μB on Ni and 0.3 μB on Rh)", "energy_meV_per_magnetic_atom": 34}, {"order": "spins opposed in none of the Ni–Ni pairs at 2.51 Å, all at 2.53 Å and none at 2.73 Å (0.6 μB on Ni and 0.3 μB on Rh)", "energy_meV_per_magnetic_atom": 38}]}, "ground_state": {"method": "r²SCAN", "program": "dft", "energy_above_hull_meV_per_atom": 95}, "notes_on_the_results": {"notes": ["By their coarse meshes of k-points, the list's energies can be several meV off.", "The polarisation is averaged over about 0.1 eV, and is negative since it favours the minority spin.", "This is the lowest state found from 11 collinear starts. The list's distances and energies, per Ni or Rh atom, are from rougher runs with fewer k-points, on the structure relaxed from parallel spins. With the two compared states relaxed and with the full k-points, the best other state lies 24 meV per Ni or Rh atom higher. The list leaves out further states, from +41 up."]}}